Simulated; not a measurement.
{"material": "amorphous Ge₂₂Se₆₆S₇Te₅", "nominal_atomic_percent": {"Ge": 22.0, "S": 7.0, "Se": 66.0, "Te": 5.0}, "how_its_cells_were_made": "A learned potential (a NEP) cooled 6 melts of about 100 atoms (starting temperature 1200 K) at 0.7 K/ps, under 0.3 GPa, and another, PET-MAD, annealed them. VASP, in r²SCAN+rVV10 without spin, then relaxed each glass's atoms and volume at 0 K. The melts were cooled under a load, which was chosen to bring six trial glasses near their measured densities. So fast a quench leaves more disorder than a real glass has, and the composition may really crystallise or unmix.", "cell": "Number 3 of 6. One cell's values scatter about the glass's.", "atoms_in_the_cell": {"Ge": 22, "S": 7, "Se": 66, "Te": 5}, "structure": {"method": "A learned potential's quench, last relaxed in r²SCAN+rVV10 by our DFT code.", "cubic_cell_side_angstrom": 14.413, "positions_angstrom": {"Ge": [[4.97, 2.88, 0.85], [11.39, 4.37, 3.33], [0.34, 11.19, 6.68], [12.9, 3.05, 9.84], [9.26, 11.34, 2.03], [1.39, 5.16, 14.27], [6.26, 3.74, 7.96], [3.65, 5.89, 2.59], [13.12, 5.88, 0.81], [8.45, 13.43, 5.36], [7.34, 1.27, 11.01], [8.91, 2.08, 4.33], [14.38, 4.54, 7.61], [10.92, 1.41, 11.46], [6.93, 11.21, 14.1], [11.44, 7.43, 5.41], [2.61, 12.55, 4.48], [11.75, 0.99, 2.4], [10.5, 10.5, 13.13], [7.28, 10.55, 7.35], [5.0, 14.21, 13.39], [3.8, 10.52, 7.0]], "S": [[7.07, 0.55, 13.11], [0.94, 11.08, 4.53], [3.77, 12.66, 6.39], [9.81, 0.73, 5.85], [7.64, 12.64, 1.25], [0.23, 4.44, 1.62], [12.66, 2.57, 3.67]], "Se": [[6.44, 9.29, 1.01], [1.77, 0.35, 4.2], [12.4, 3.26, 7.52], [13.52, 8.02, 1.81], [4.59, 9.08, 5.28], [12.49, 9.45, 4.69], [7.25, 3.49, 1.14], [0.39, 14.17, 2.41], [10.81, 8.11, 13.2], [0.05, 12.85, 12.62], [1.73, 14.13, 13.72], [12.61, 1.05, 0.16], [14.35, 9.08, 14.2], [1.81, 13.24, 9.36], [13.02, 0.8, 10.54], [12.91, 5.95, 4.23], [9.41, 1.16, 2.18], [8.35, 11.04, 12.24], [12.46, 10.66, 6.7], [9.38, 4.36, 4.57], [0.06, 13.26, 7.84], [5.89, 6.59, 3.06], [8.07, 12.77, 7.6], [4.33, 4.53, 9.16], [10.64, 0.28, 13.51], [1.3, 11.65, 11.05], [3.02, 9.82, 1.99], [11.75, 6.96, 7.72], [2.87, 5.71, 6.08], [5.36, 10.35, 8.75], [4.81, 11.84, 13.3], [13.93, 5.98, 13.0], [0.61, 4.11, 9.89], [1.3, 10.78, 0.57], [11.7, 11.43, 11.28], [6.04, 1.39, 7.54], [4.98, 6.81, 9.09], [6.51, 4.72, 5.89], [9.16, 7.69, 4.85], [1.62, 3.74, 6.11], [8.25, 4.22, 9.22], [4.5, 0.56, 1.17], [2.21, 3.31, 13.08], [1.76, 9.69, 7.89], [6.65, 10.22, 5.04], [6.54, 2.0, 4.7], [3.89, 11.9, 2.55], [6.56, 14.05, 4.1], [9.0, 9.27, 8.3], [14.09, 6.93, 7.45], [2.11, 6.81, 4.15], [11.28, 7.81, 10.9], [7.57, 3.61, 11.39], [3.2, 0.4, 11.94], [11.2, 3.78, 11.33], [4.49, 3.75, 13.1], [2.98, 6.84, 0.5], [10.94, 5.04, 1.08], [9.76, 11.7, 4.33], [8.72, 9.03, 1.56], [9.31, 0.4, 10.05], [5.45, 0.62, 9.78], [3.46, 3.53, 2.58], [1.5, 7.28, 10.39], [12.75, 13.45, 3.37], [11.27, 11.52, 0.75]], "Te": [[2.83, 8.48, 11.99], [6.85, 5.97, 0.8], [8.17, 7.08, 7.12], [5.42, 7.48, 11.47], [13.23, 9.43, 10.7]]}}, "density": {"method": "The volume that VASP's r²SCAN+rVV10 gave after the learned potential's quench.", "known_error": "It was about 4% under the measured density in 32 chalcogenide glasses and films.", "g_per_cm3": 4.25}, "thermal_conductivity": {"method": "Calculated by the harmonic theory of Allen and Feldman, in r²SCAN+rVV10 without spin, by our plane-wave PAW DFT code. That relaxed the cell's atoms again at its volume, to 0.003 eV/Å, and found its force constants by perturbation theory, at 300 eV and Γ. They were interpolated to 4×4×4 wavevectors. The long-ranged forces of the Born charges are left out in this cell, where the filled and empty levels at that k-point, which may be a defect's, lie within 0.5 eV, and the levels there are smeared by 0.05 eV. A mode's diffusivity sums its couplings to the others by the heat flux, and we gave that sum's delta function a Gaussian's standard deviation of 0.4 meV, which is four spacings of the lower half of the modes. The modes have Bose–Einstein statistics, and the structure is frozen at every temperature. Anharmonicity, the long free paths of sound waves, any electrons' heat and a film's interfaces are left out.", "known_error": "It usually reads low, and it failed its check on changes. For about 35 chalcogenide glasses and films at room temperature, it gave a median of about 0.75 of the measured value, and 0.6 to 1.15 for eight in ten. Most bulk selenides read about 0.7, as did Ge₂Sb₂Te₅, the best-measured film, while one laboratory's films and two Te-rich glasses mostly read high. It followed the changes among bulk Ge–Ga–Se glasses, but among like tellurides it did worse than assuming none. Other temperatures are unchecked, and many such glasses soften or crystallise below 600 K.", "at_300_k_w_per_m_k": 0.137, "along_x_y_and_z_at_300_k_w_per_m_k": [0.135, 0.144, 0.132], "by_temperature_w_per_m_k": {"100 K": 0.125, "150 K": 0.132, "200 K": 0.135, "250 K": 0.136, "300 K": 0.137, "400 K": 0.138, "500 K": 0.138, "600 K": 0.139}}, "run_times": ["r²SCAN+rVV10 relaxation, perturbation theory and Allen–Feldman sums in our DFT code (100 atoms): 998 s on 16 vCPUs (AMD EPYC)."]}